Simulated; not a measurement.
{"property": "core-level binding energies and their shifts (XPS)", "surface": "bare W(110)", "species": "MoF6 (molybdenum hexafluoride), adsorbed whole. 2 of its F are each bonded to 1 W of the surface; 1 of its F is bonded to 2 W of the surface.", "structure_from": "r²SCAN+rVV10 in our DFT code relaxed it, after a search with a learned potential. It's the lowest structure found in which the adsorbate stays whole, but the search also met a lower product of a reaction. In that functional it lies at -3.31 eV from the clean slab and the free adsorbate.", "series": ["Core levels after adsorption of compounds of Mo on bare W(110), changing the ligands", "Core levels after adsorption of the compounds MF6 on bare W(110), changing the central atom M", "Core levels after adsorption of MoF6 on the close-packed faces of bare metals, changing the metal", "Core levels after adsorption of MoF6 on the metals, nitrides and oxides that meet in selective deposition, changing the surface"], "slab": "The slab was cut from the bulk crystal, with 4 atomic layers. The lowest 2 are held at the bulk's places. Here its cell has 64 W, Mo and 6 F in all, on 1.13 nm², which makes 0.88 of the added species per nm².", "definition": "A binding energy is the energy that takes one electron out of that atom's core shell, with the other electrons relaxed and the nuclei held, as in the main line of an X-ray photoelectron spectrum (XPS). It counts from the Fermi level. For a shift from a gas, the clean face's work function is added. A shift is this line less the other, so that a positive one is a higher binding energy. Its initial-state part is the change in the depth of the shell's Kohn–Sham level without a hole, and its final-state part is the rest, which is negative where the hole is better screened. Satellites, multiplets and vibrations are left out.", "method": "Plane-wave PAW DFT in VASP 6.6.1, in r²SCAN, RPBE and PBEsol, all on that one structure, with a cutoff of 450 eV, real-space projectors, Gaussian smearing of 0.15 eV, a Γ-centred 3×3 mesh, and the Coulomb kernel cut off across the vacuum. The PAW files are W_sv_GW, Mo_sv and F. Each energy is the difference of two self-consistent total energies, with and without the hole (ΔSCF). The hole is spherical and has no spin, and the rest of the core is frozen. The runs are spin-polarised, with a free moment. The electron goes to the Fermi level. Our own classical correction, for a charge and its mirror image with the calculated dipole, takes out the repulsion of the hole's periodic images. Where a run lost the species' moment, it was started again with a moment held at first and then freed, and the lower state is used, unless that start failed or strongly magnetised the slab. Charges are Bader's, from critic2, and count the hole's own. They're only a rough guide to a shift, since a hole makes its atom's basin swell, and the border between two atoms of one element moves easily. So a species' gain of Bader electrons overstates what the hole draws from the slab, most of all where its atom is bonded to the surface. A bond here is a distance within about 0.4 Å of the sum of two covalent radii.", "scale": "The calculation gives only differences, so each functional is made to match one measured line of each element, which no shift depends on: Mo 3d5/2 at 227.9 eV from the Fermi level in molybdenum (as given by the X-Ray Data Booklet); F 1s at 694.31 eV in HF gas (as given by Beach, 1985); W 4f7/2 at 31.4 eV from the Fermi level in tungsten (as given by the X-Ray Data Booklet).", "known_errors": "Our lab check was on faces of metals, clean and with atoms or small molecules. r²SCAN missed 19 measured shifts of the substrate's own top atoms by 0.07 eV on average, or 20% of their mean size (RPBE by 0.06 eV and PBEsol by 0.06 eV), and by 0.1 at most, and had the right sign in 15 of the 15 of 0.2 eV or more. It missed 34 binding energies by 0.20 eV on average, or 0.05% (RPBE by 0.26 eV and PBEsol by 0.27 eV), and by 0.7 at most. In a change of those from one species or surface to another it missed by 0.29 eV, or 23% of the changes' mean size. That met our own marks. It had no case like this one, with such a species on this sort of substrate, so these values' errors may be larger. A transition metal's own line in a compound is less sure: r²SCAN missed 6 measured shifts of Ti, Cr, Fe and Co between gases by 0.45 eV on average, or 18% (HSE06 by 0.30 eV). The scale of Mo is set in a metallic crystal, and carries over to other materials less well. On such scales r²SCAN's binding energies of gases were off from measurements by -0.1 to +0.1 eV for Sn, -1.2 to -0.3 eV for Ti, -1.1 to -0.3 eV for Cr, +0.3 to +0.4 eV for Fe and +0.2 to +0.9 eV for Co (at most 0.3%), and no other element was tested. A distance between such a line and another element's has that error too, and shifts between like compounds should be surer. On the molecules by which we chose the PAW files, r²SCAN's shifts differed on average from those of all-electron PySCF, whose whole core relaxes, by 0.17 eV for Mo (3%; 4 molecules; 0.04 eV in the final-state part alone), 0.03 eV for F (3%; 8 molecules; 0.01 eV in the final-state part alone) and 0.07 eV for W (1%; 4 molecules; 0.03 eV in the final-state part alone). In tests on Al, Cu or Ru, a line moved by 0.02 eV on average and 0.07 at most with the holes twice as far apart, at the same coverage (6 holes, in PBEsol); by 0.01 eV on average and 0.02 at most with a finer k-mesh (6 holes, in PBEsol); by 0.04 eV on average and 0.14 at most with a cutoff of 600 eV and exact projectors (6 holes, in r²SCAN). At the top of a tall species the holes' distance moved one by 0.11 eV. No thicker slab of a metal was tested. No shift of a surface species from a free molecule was checked against measurements, and such a one also has the error of the face's vacuum level. The lines are for this coverage, and include the field of the species in the other cells. In three PBEsol tests outside metals, a quarter of the coverage moved a line by 0.14 to 0.37 eV, or 14 to 27% of the species' change to the vacuum level. A line also depends on its structure: bonds 0.02 Å shorter moved one molecule's Hf 4f by 0.22 eV.", "doubts_on_the_structure": ["It counts as whole, but has 1 Mo–F bond stretched by over 18%, and so has gone part of the way to a reaction."], "substrate": {"about": "Its own lines are of a hole in a supercell of 64 atoms of the bulk crystal, at the slab's calculated lattice. The scales' crystals have lattices of their own, so even a pure metal's line can differ a little from the one that sets its scale.", "binding_energy_eV": {"W 4f7/2": {"r²SCAN": 31.39, "RPBE": 31.39, "PBEsol": 31.39}}, "clean_face's_work_function_eV": {"r²SCAN": 4.92, "RPBE": 4.68, "PBEsol": 4.92}, "work_function_with_the_species_in_r²SCAN_eV": 5.92}, "lines": [{"line": "Mo 3d5/2", "atom": "Mo1", "which_is": "Mo in MoF6, bonded to 6 F", "atoms_like_it_with_itself": 1, "bond_lengths_ang": {"F": [1.85, 1.86, 1.86, 2.13, 2.14, 2.28]}, "height_over_the_clean_face's_outermost_heavy_atom_ang": 2.7, "doubt": "The atom has a moment, so its measured line is split by the hole's spin, and this is only about the mean of those parts.", "binding_energy_eV": {"r²SCAN": 229.63, "RPBE": 229.65, "PBEsol": 229.72}, "shifts": [{"from": "free MoF6's Mo bonded to 6 F", "eV": {"r²SCAN": -9.12, "RPBE": -8.58, "PBEsol": -8.28}, "initial-state_part_in_r²SCAN_eV": -4.53, "final-state_part_in_r²SCAN_eV": -4.59}], "in_r²SCAN": {"bader_charge_without_and_with_the_hole_e": [2.2, 1.89], "species'_gain_of_bader_electrons_with_the_hole": 1.12, "moment_without_and_with_the_hole_muB": [1.02, 1.64], "correction_for_the_hole's_images_already_included_eV": 0.0}}, {"line": "F 1s", "atom": "F2", "which_is": "F in MoF6, bonded to Mo, and to 2 W of the surface", "atoms_like_it_with_itself": 1, "bond_lengths_ang": {"Mo": [2.28], "surface W": [2.14, 2.24]}, "height_over_the_clean_face's_outermost_heavy_atom_ang": 1.7, "binding_energy_eV": {"r²SCAN": 684.81, "RPBE": 684.8, "PBEsol": 684.98}, "shifts": [{"from": "free MoF6's F bonded to Mo", "eV": {"r²SCAN": -3.42, "RPBE": -3.4, "PBEsol": -3.2}, "initial-state_part_in_r²SCAN_eV": -0.54, "final-state_part_in_r²SCAN_eV": -2.88}], "in_r²SCAN": {"bader_charge_without_and_with_the_hole_e": [-0.75, -0.09], "species'_gain_of_bader_electrons_with_the_hole": 0.53, "correction_for_the_hole's_images_already_included_eV": 0.0}}, {"line": "F 1s", "atom": "F3", "which_is": "F in MoF6, bonded to Mo, and to W of the surface", "atoms_like_it_with_itself": 2, "bond_lengths_ang": {"Mo": [2.14], "surface W": [2.01]}, "height_over_the_clean_face's_outermost_heavy_atom_ang": 2.1, "binding_energy_eV": {"r²SCAN": 684.16, "RPBE": 684.25, "PBEsol": 684.42}, "shifts": [{"from": "free MoF6's F bonded to Mo", "eV": {"r²SCAN": -4.07, "RPBE": -3.95, "PBEsol": -3.76}, "initial-state_part_in_r²SCAN_eV": -1.29, "final-state_part_in_r²SCAN_eV": -2.78}], "in_r²SCAN": {"bader_charge_without_and_with_the_hole_e": [-0.7, -0.05], "species'_gain_of_bader_electrons_with_the_hole": 0.57, "range_of_the_like_atoms'_initial-state_shifts_from_this_one_eV": [0.0, 0.06], "correction_for_the_hole's_images_already_included_eV": 0.0}}, {"line": "F 1s", "atom": "F4", "which_is": "F in MoF6, bonded to Mo", "atoms_like_it_with_itself": 3, "bond_lengths_ang": {"Mo": [1.86]}, "height_over_the_clean_face's_outermost_heavy_atom_ang": 3.4, "binding_energy_eV": {"r²SCAN": 683.18, "RPBE": 683.38, "PBEsol": 683.52}, "shifts": [{"from": "free MoF6's F bonded to Mo", "eV": {"r²SCAN": -5.04, "RPBE": -4.82, "PBEsol": -4.66}, "initial-state_part_in_r²SCAN_eV": -2.32, "final-state_part_in_r²SCAN_eV": -2.72}], "in_r²SCAN": {"bader_charge_without_and_with_the_hole_e": [-0.6, 0.02], "species'_gain_of_bader_electrons_with_the_hole": 0.72, "range_of_the_like_atoms'_initial-state_shifts_from_this_one_eV": [-0.2, 0.14], "correction_for_the_hole's_images_already_included_eV": -0.03}}, {"line": "W 4f7/2", "atom": "W5", "which_is": "surface W bonded to 10 W, and to F of the species", "atoms_like_it_with_itself": 4, "bond_lengths_ang": {"W": "2.69 to 3.29", "species F": [2.14]}, "height_over_the_clean_face's_outermost_heavy_atom_ang": 0.0, "binding_energy_eV": {"r²SCAN": 31.44, "RPBE": 31.44, "PBEsol": 31.45}, "shifts": [{"from": "the substrate's own line", "eV": {"r²SCAN": 0.05, "RPBE": 0.04, "PBEsol": 0.06}, "initial-state_part_in_r²SCAN_eV": 0.21, "final-state_part_in_r²SCAN_eV": -0.16}], "in_r²SCAN": {"bader_charge_without_and_with_the_hole_e": [0.23, -0.32], "range_of_the_like_atoms'_initial-state_shifts_from_this_one_eV": [-0.09, 0.1], "correction_for_the_hole's_images_already_included_eV": 0.0}}], "agreement_of_the_functionals": {"shifts_whose_sign_they_agree_on": 4, "shifts_whose_sign_they_disagree_on": 0, "other_shifts_within_0.1_eV_of_zero_in_one_or_more": 1, "their_mean_span": "0.35 eV, or 8% of the shifts' mean size"}, "clean_face's_top_atoms'_binding_energies_in_r²SCAN_eV": ["W bonded to 10 W, 0.0 Å deep: 31.16", "W bonded to 14 W, 2.2 Å deep: 31.40"], "structure": {"about": "In Å, with z along the outward normal. The atoms with lines are numbered, and the rest of the species and the slab's nearest atoms follow.", "cell_ang": [[10.951, 0.0, 0.0], [-3.65, 10.325, 0.0], [0.0, 0.0, 21.0]], "atoms": ["Mo1 0.00 0.00 0.00", "F2 2.06 -0.06 -0.97", "F3 -1.49 1.42 -0.59", "F4 0.67 1.60 0.68", "W5 1.57 1.18 -2.64", "F -0.10 -2.03 -0.62", "F -1.53 -0.48 0.92", "F 1.14 -0.88 1.17", "W -1.13 1.09 -2.55", "W -0.34 -1.49 -2.57", "W 2.54 -1.45 -2.66", "W 0.67 3.72 -2.70", "W 0.65 -0.14 -4.82", "W 2.49 2.43 -4.85", "W 4.36 1.16 -2.72", "W -2.98 6.26 -2.69", "W -0.24 2.42 -4.84", "W 3.40 3.71 -2.69", "W 3.39 -0.16 -4.83", "W -2.07 3.73 -2.71", "W 7.04 1.12 -2.71", "W -5.74 6.27 -2.71"]}, "run_times": ["the ground state of a slab in VASP, in PBEsol and then RPBE and then r²SCAN (71 atoms): 13,223 s on 16 vCPUs (AMD EPYC).", "a core hole of a slab in VASP, in PBEsol and then RPBE and then r²SCAN, 5 runs (71 atoms): 6,701 to 20,846 s each on 16 vCPUs (AMD EPYC).", "a core hole of a slab in VASP, in r²SCAN and then RPBE and then PBEsol (71 atoms): 7,439 s on 16 vCPUs (AMD EPYC)."]}